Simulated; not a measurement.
{"formula": "Tm2Cu(SO4)2(TeO3)2", "space_group": "P-1", "property": "electric field gradients and quadrupole couplings", "method": {"name": "r²SCAN+U (U = 3 eV on Cu)", "program": "our DFT code", "known_error": "In our tests on 74 crystals, none a known magnet or with a U, 83 quadrupole couplings lay typically 10% from the measured ones, but small ones can be far off, and in four salts with nearly degenerate d orbitals Fe's Mössbauer splittings were mostly 1.6 to 3 times too large."}, "notes": ["The gradients are for atoms at rest. Vzz is the tensor's principal value of largest size. A coupling is the size of eQVzz/h, for the isotope's tabulated quadrupole moment Q (Stone, IAEA, INDC(NDS)-0833, 2021). A site's number counts its element's sites in the structure's order.", "Spin–orbit coupling is left out, which can move the gradients at and beside Te. In our tests it moved some heavy elements' by next to nothing, and Bi's in Bi₂Se₃ by over half.", "The gradients are those of the magnetic state, whose order, uneven filling of the orbitals or slight distortion can give a site a gradient or an asymmetry that the structure's symmetry forbids. Where it makes a site's atoms differ, the largest is given. An NQR line leaves out the hyperfine field of that order, which would split it.", "Any hyperfine field from the 4f moments of Tm is left out.", "The remaining notes are on the crystal's structure and ground state.", "Tm is calculated as trivalent, with its 4f electrons held in the core, so their moment and levels are left out. Its PAW file is pslibrary's, regenerated with an added f projector that was set by agreement with VASP.", "Tm's empty 4f level may really lie below the conduction band, and narrow the gap.", "VASP's runs for spin–orbit coupling didn't start from the ground state's filling of the orbitals, and with a U they may have ended in others.", "In our tests on ten oxides and oxychlorides of divalent Cu, the gap in r²SCAN with a U missed measured ones by 0.4 eV on average, and was from 1.0 too narrow to 0.4 too wide.", "The ground state's values with spin–orbit coupling are our DFT code's without it, plus the changes that VASP finds in r²SCAN+U, since our DFT code can't add it with our PAW files that hold 4f electrons in the core.", "r²SCAN+U can choose the wrong magnetic order, or give one to a crystal that really has none."], "caution": "Some of these results are doubtful; see the notes after them.", "values": {"sites": {"Tm": {"Vzz_1e21_V_per_m2": null}, "Cu": {"Vzz_1e21_V_per_m2": -18.6, "asymmetry": 0.5, "Vzz_axis": "at 88° to its shortest bond (to O)", "isotope": "63Cu", "quadrupole_coupling_size_MHz": 99.1, "highest_NQR_line_MHz": 51.5}, "Te": {"Vzz_1e21_V_per_m2": -49.6, "asymmetry": 0.19}, "S": {"Vzz_1e21_V_per_m2": -1.67, "asymmetry": 0.8, "isotope": "33S", "quadrupole_coupling_size_MHz": 2.79, "highest_NQR_line_MHz": 1.54}, "O1": {"Vzz_1e21_V_per_m2": 13.0, "asymmetry": 0.09, "isotope": "17O", "quadrupole_coupling_size_MHz": 8.04, "highest_NQR_line_MHz": 2.41}, "O2": {"Vzz_1e21_V_per_m2": 12.6, "asymmetry": 0.24, "isotope": "17O", "quadrupole_coupling_size_MHz": 7.81, "highest_NQR_line_MHz": 2.32}, "O3": {"Vzz_1e21_V_per_m2": 13.1, "asymmetry": 0.2, "isotope": "17O", "quadrupole_coupling_size_MHz": 8.08, "highest_NQR_line_MHz": 2.4}, "O4": {"Vzz_1e21_V_per_m2": 10.3, "asymmetry": 0.1, "isotope": "17O", "quadrupole_coupling_size_MHz": 6.37, "highest_NQR_line_MHz": 1.91}, "O5": {"Vzz_1e21_V_per_m2": 9.38, "asymmetry": 0.47, "isotope": "17O", "quadrupole_coupling_size_MHz": 5.81, "highest_NQR_line_MHz": 1.67}, "O6": {"Vzz_1e21_V_per_m2": 9.51, "asymmetry": 0.82, "isotope": "17O", "quadrupole_coupling_size_MHz": 5.88, "highest_NQR_line_MHz": 1.6}, "O7": {"Vzz_1e21_V_per_m2": 13.6, "asymmetry": 0.09, "isotope": "17O", "quadrupole_coupling_size_MHz": 8.45, "highest_NQR_line_MHz": 2.53}}}, "structure": {"cell": {"a": 5.133, "b": 7.768, "c": 8.036, "alpha": 62.62, "beta": 73.96, "gamma": 85.04}, "sites": [["Tm", "2i", 0.0671, 0.2513, 0.5206], ["Cu", "1a", 0, 0, 0], ["Te", "2i", 0.4924, 0.7252, 0.1562], ["S", "2i", 0.2574, 0.748, 0.7482], ["O", "2i", 0.1431, 0.7453, 0.9372], ["O", "2i", 0.1444, 0.5856, 0.7369], ["O", "2i", 0.1771, 0.9242, 0.5907], ["O", "2i", 0.2487, 0.5577, 0.3915], ["O", "2i", 0.2505, 0.9271, 0.1609], ["O", "2i", 0.2723, 0.1889, 0.7504], ["O", "2i", 0.4451, 0.2616, 0.2891]], "relaxed_in": "r²SCAN+U (U = 3 eV on Cu)", "starting_structure": "a measured one from the Crystallography Open Database"}, "ground_state": {"method": "r²SCAN+U", "program": "our DFT code", "energy_above_hull_meV_per_atom": 0, "magnetic_order_without_4f_moments": "antiferromagnetic"}, "notes_on_the_results": {"notes": ["In 10²¹ V/m², Vzz comes out as +7.4 (asymmetry 0.76) at Tm. That isn't given as a value, since the 4f electrons are frozen as a round shell, which leaves out their own gradient.", "By Löwdin's projections, Cu's d orbitals hold 9.26 electrons, and dxy + dx²−y² − (dxz + dyz)/2 − dz² is −0.65, with z along the axis of Vzz. These counts move charge from anions to cations, so they compare only between sites with like neighbours, and to about 0.03 electron. A positive imbalance makes Vzz more positive, but uneven p orbitals, which aren't counted, often outweigh it.", "Where the asymmetry is near 1, Vzz's sign and axis say little.", "The remaining notes are on the crystal's structure and ground state.", "The electrons with a U may settle in several states, and this is the lowest that a search found in this cell."]}, "run_times": {"this_property": ["Our DFT code, r²SCAN+U single point with electric field gradients (42 atoms, 96 k-points, spin-polarised): 69 s on 16 vCPUs (AMD EPYC).", "Our DFT code, r²SCAN+U single point (42 atoms, 96 k-points, spin-polarised): 1.9 min on 16 vCPUs (AMD EPYC).", "Together these used 49 vCPU-minutes."]}}